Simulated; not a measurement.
{"title": "On MgF₂(110), one Mg atom takes 2 NH₂ in exchange for the surface's halide", "sort": "ligand exchange", "process": "A model of a step in thermal atomic layer etching. Materials and reagents are varied systematically, so this pair needn't be a known or workable etch.", "surface": "MgF₂(110). The reacting atom is one of the top Mg atoms, chosen for its low coordination. It starts with 5 F as neighbours, of which no F is terminal.", "notation": "Each energy is that of its equation's right side less the left, so it's negative where energy is released. What isn't in square brackets is a gas.", "series": [{"series": "On fluorides and fluorinated surfaces, a metal atom takes 2 NH₂ in exchange for the surface's halide", "what_changes": "the surface", "here": "MgF₂(110)"}, {"series": "On MgF₂(110), one Mg atom takes 2 of an anionic ligand in exchange for the surface's halide", "what_changes": "the ligand", "here": "NH₂"}, {"series": "On MgF₂(110), one Mg atom takes one NH₂ after another", "what_changes": "their number", "here": 2}, {"series": "On fluorides and fluorinated surfaces, a metal atom takes as many NH₂ as its valence", "what_changes": "the surface", "here": "MgF₂(110)"}], "method": {"slab": "The slab was cut from the crystal, at r²SCAN+rVV10's lattice, as a stoichiometric and nonpolar one whose ending the learned potential PET-MAD chose. Both its sides were relaxed in r²SCAN+rVV10 before its lowest atoms were held. For this record DFT relaxed all but the 40 held atoms of the slab's 144 (Mg₄₈F₉₆), in a periodic cell of 13.02 by 13.78 Å at 62° (1.58 nm²) that is 30 Å high.", "dft": "Plane-wave PAW DFT in our DFT code, with a cutoff of 570 eV (around which the plane waves fade out), the Γ point alone, Gaussian smearing of 0.02 eV and a dipole correction. Each gas is one molecule in a box, at the same cutoff. Structures were converged on r²SCAN+rVV10's own forces, to 0.03 eV/Å unless a doubt says otherwise, by our optimiser, in which a learned potential only chooses the next point. Each energy is then a single point with a search for lower electronic states, magnetic ones included. The values in HSE06-D3(BJ), rev-vdW-DF2, RPBE and ωB97M-V are such single points on r²SCAN+rVV10's structures, and not those methods' own minima or saddles. RPBE has no dispersion term, so can put a state that dispersion binds, as it does a large adsorbed molecule, far too high.", "search": "Each changed surface was searched with the potential PET-MAD-S 1.6, learned from r²SCAN without spin, with D3(BJ) added, in 144 to 528 relaxations from random starts, short hot dynamics, ligands placed anew and hops of anions. Only forms in which every ligand is whole and bonded to the reacting atom, and no other metal atom has moved by over 1.6 Å, were counted. Those counts include a deeper search, from new starts and with more moves of anions, for the surface with 2 NH₂ on its Mg atom and 2 F fewer and the surface without its Mg atom and 2 F. The vacancy was also searched without the limit on moves. Molecules' shapes and spins were searched with the learned potential OrbMol-v2. DFT relaxed the lowest one or few of each, and its own lowest is given. A lower form may exist.", "crystal": "The bulk crystal is MgF₂ in the space group P4_2/mnm, relaxed in r²SCAN+rVV10, with a 5×5×7 mesh of k-points."}, "known_errors": ["This sort missed our check against the temperatures at which chlorosilanes and TiCl₄ begin to etch fluoride powders, which tests only an order. Over 17 cases, the energy of an atom's whole removal from one flat face in r²SCAN+rVV10 put 28 of 38 like pairs (74%) in the measured order, where the mark was 75% and chance gives 50%. Those cases rest on seven slabs, and no other ligand or sort of surface was tested.", "A search with twice the effort and another seed led DFT to a form of one of the changed surfaces over 0.1 eV lower in 11 of 46 repeated cases (by up to 1.33 eV). Those repeats were made without any deeper search. On halides, slabs with 1.5 to 2.1 times the atoms changed 12 cases' energies by 0.076 eV on average (2.1% of their mean size), and by at most 0.22. VASP, on the same structures and where it found the same total moments, changed 26 cases' energies by 0.035 eV on average (1.3% of their mean size), and by at most 0.18. A finer k-mesh changed 24 cases' energies by 0.007 eV on average (0.2% of their mean size), and by at most 0.08.", "With two or more ligands on the atom, one search alone can miss a far lower form. ", "Molecules and crystals passed our check of the changes between like cases, against measured or tabulated enthalpies, which include the vibrations that these energies lack. r²SCAN+rVV10's mean errors, with their shares of the enthalpies' mean size, were 0.17 eV (5%) for 19 sublimations of halides, 0.10 eV (9%) for 13 gaseous dimers and adducts, 0.31 eV (33%) for 9 gas reactions that each exchange two to four F for Cl (half of it from InF₃ alone) and 0.33 eV (35%) for 4 reactions that form gaseous acetylacetonates. In the first two groups its values mostly lie above the enthalpies. On r²SCAN+rVV10's structures the four shares were 4, 8, 50 and 52% in HSE06-D3(BJ); 11, 10, 39 and 46% in rev-vdW-DF2; 43, 42, 41 and 53% in RPBE; 4, 5, 35 and 24% in ωB97M-V.", "Energies are electronic ones, extrapolated to no smearing, with no zero-point, thermal or entropy terms and no spin–orbit coupling. They hold for this slab and coverage, and the slab's size wasn't varied for this case.", "These are differences between minima. No barrier was calculated, nor any decomposition of the ligands, and each gas is the one written molecule, though some would condense or form larger ones."], "values": [{"quantity": "energy to take up the last ligand from its acid", "definition": "[the surface with 1 NH₂ on its Mg atom and 1 F fewer] + NH₃ → [the surface with 2 NH₂ on its Mg atom and 2 F fewer] + HF", "eV": {"r²SCAN+rVV10": 1.83, "HSE06-D3(BJ)": 1.72, "rev-vdW-DF2": 1.81, "RPBE": 2.0, "ωB97M-V": 1.78}, "agreement": "The 4 methods with dispersion agree on the sign, and span 0.11 eV, or 6% of r²SCAN+rVV10's value. RPBE, without dispersion, has the same sign as r²SCAN+rVV10."}, {"quantity": "energy for the atom to leave with its ligands", "definition": "[the surface with 2 NH₂ on its Mg atom and 2 F fewer] → [the surface without its Mg atom and 2 F] + Mg(NH₂)₂", "eV": {"r²SCAN+rVV10": 5.22, "HSE06-D3(BJ)": 5.02, "rev-vdW-DF2": 4.48, "RPBE": 3.13, "ωB97M-V": 5.0}, "agreement": "The 4 methods with dispersion agree on the sign, and span 0.74 eV, or 14% of r²SCAN+rVV10's value. RPBE, without dispersion, has the same sign as r²SCAN+rVV10."}, {"quantity": "energy for the atom to leave as its plain halide", "definition": "[the starting surface] → [the surface without its Mg atom and 2 F] + MgF₂", "eV": {"r²SCAN+rVV10": 6.21, "HSE06-D3(BJ)": 5.95, "rev-vdW-DF2": 5.42, "RPBE": 4.37, "ωB97M-V": 5.95}, "agreement": "The 4 methods with dispersion agree on the sign, and span 0.79 eV, or 13% of r²SCAN+rVV10's value. RPBE, without dispersion, has the same sign as r²SCAN+rVV10."}, {"quantity": "energy of the whole removal from this site", "definition": "[the starting surface] + 2 NH₃ → [the surface without its Mg atom and 2 F] + Mg(NH₂)₂ + 2 HF", "eV": {"r²SCAN+rVV10": 8.88, "HSE06-D3(BJ)": 8.51, "rev-vdW-DF2": 8.04, "RPBE": 7.0, "ωB97M-V": 8.54}, "agreement": "The 4 methods with dispersion agree on the sign, and span 0.84 eV, or 9% of r²SCAN+rVV10's value. RPBE, without dispersion, has the same sign as r²SCAN+rVV10."}, {"quantity": "energy of the vacancy's healing", "definition": "[the surface without its Mg atom and 2 F] → [the surface without its Mg atom and 2 F, with its other metal atoms free to change sites]", "eV": {"HSE06-D3(BJ)": -0.99, "rev-vdW-DF2": -1.0, "RPBE": -0.99, "ωB97M-V": -1.03}}, {"quantity": "energy of the whole removal from the bulk crystal", "definition": "[one Mg atom's share of the bulk crystal] + 2 NH₃ → Mg(NH₂)₂ + 2 HF", "eV": {"r²SCAN+rVV10": 7.05, "HSE06-D3(BJ)": 6.79, "rev-vdW-DF2": 6.43, "RPBE": 5.67, "ωB97M-V": 6.76}, "agreement": "The 4 methods with dispersion agree on the sign, and span 0.62 eV, or 9% of r²SCAN+rVV10's value. RPBE, without dispersion, has the same sign as r²SCAN+rVV10."}], "notes": ["In the search for the surface with 1 NH₂ on its Mg atom and 1 F fewer, the learned potential met a form 0.31 eV below its own lowest, in which a ligand was no longer bonded to the reacting atom, and which DFT didn't calculate. That form was passed over, so the state may be metastable.", "In the search for the surface with 2 NH₂ on its Mg atom and 2 F fewer, the learned potential met a form 0.28 eV below its own lowest, in which a ligand was no longer bonded to the reacting atom, and which DFT didn't calculate. That form was passed over, so the state may be metastable.", "The energies of leaving and removal are to the vacancy at the atom's own site. Adding the energy of healing gives them once its neighbours have moved."], "states": {"about": "All of these are r²SCAN+rVV10's, unless a key names another method. An atom's number is its place in the cell, and a bonded neighbour is any atom within about 1.3 times the sum of the covalent radii. A slab's gap and edges are those of the whole thin slab at its k-points, surface states and underside included, so they aren't the material's own. Where a molecule has no bound empty level, its LUMO is a state of its box. The dipole is the whole cell's, and is positive where its positive end is on top. Numbers differ from state to state. Positions are those of the reacting atom, its ligands and their bonded neighbours, or of the atoms around a vacancy, with the vacuum along +z.", "each": [{"state": "the starting surface", "formula": "Mg₄₈F₉₆", "bonded_neighbours_Å": {"Mg47": "F111 1.91, F96 1.96, F128 1.96, F121 1.96, F118 1.96"}, "bonds_that_tie_it_to_the_surface_Å": {"Mg47": [1.91, 1.96, 1.96, 1.96, 1.96]}, "bader_charges_e": {"Mg47": 1.8}, "gap_eV": {"r²SCAN+rVV10": 6.8, "HSE06-D3(BJ)": 8.13}, "band_edges_from_the_vacuum_eV": {"r²SCAN+rVV10": {"highest_filled": -9.19, "lowest_empty": -2.39}, "HSE06-D3(BJ)": {"highest_filled": -10.33, "lowest_empty": -2.2}}, "dipole_e_Å": 0.01, "positions_Å": "Mg47 3.25 3.04 13.72; F96 2.03 4.55 13.90; F111 3.25 3.04 11.81; F118 4.48 1.52 13.90; F121 4.49 4.55 13.90; F128 2.03 1.52 13.91"}, {"state": "the surface with 1 NH₂ on its Mg atom and 1 F fewer", "formula": "Mg₄₈NH₂F₉₅", "other_starts_relaxed_by_dft_lie_higher_by_eV": [0.1, 0.1, 0.1], "bonded_neighbours_Å": {"Mg47": "F121 2.02, F118 2.02, F111 2.03, F96 2.08, F128 2.08, N144 2.23"}, "bonds_that_tie_it_to_the_surface_Å": {"Mg47": [2.02, 2.02, 2.03, 2.08, 2.08]}, "ligands'_bonds_to_metal_atoms_Å": ["NH₂: N144–Mg34 2.27, N144–Mg36 2.27, N144–Mg47 2.23"], "rise_from_its_starting_place_Å": 0.14, "bader_charges_e": {"Mg47": 1.79, "N144": -1.53, "sum over the ligands": -0.83}, "gap_eV": {"r²SCAN+rVV10": 5.07, "HSE06-D3(BJ)": 5.96}, "dipole_e_Å": 0.31}, {"state": "the surface with 2 NH₂ on its Mg atom and 2 F fewer", "formula": "Mg₄₈N₂H₄F₉₄", "other_starts_relaxed_by_dft_lie_higher_by_eV": [0.0, 0.03, 0.04], "bonded_neighbours_Å": {"Mg47": "F96 1.99, F127 2.00, F111 2.08, F120 2.24, N143 2.17, N146 2.20"}, "bonds_that_tie_it_to_the_surface_Å": {"Mg47": [1.99, 2.0, 2.08, 2.24]}, "ligands'_bonds_to_metal_atoms_Å": ["NH₂: N143–Mg34 2.31, N143–Mg46 2.07, N143–Mg47 2.17", "NH₂: N146–Mg20 2.23, N146–Mg22 2.24, N146–Mg47 2.20"], "rise_from_its_starting_place_Å": 0.2, "bader_charges_e": {"Mg47": 1.77, "N143": -1.59, "N146": -1.54, "sum over the ligands": -1.67}, "gap_eV": {"r²SCAN+rVV10": 4.93, "HSE06-D3(BJ)": 5.83}, "band_edges_from_the_vacuum_eV": {"r²SCAN+rVV10": {"highest_filled": -6.91, "lowest_empty": -1.99}, "HSE06-D3(BJ)": {"highest_filled": -7.64, "lowest_empty": -1.81}}, "dipole_e_Å": 0.41, "positions_Å": "Mg20 -0.04 1.51 13.77; Mg22 -0.03 4.56 13.80; Mg34 6.48 1.47 13.96; Mg46 3.28 0.05 13.67; Mg47 2.73 2.99 13.92; F96 1.92 4.77 13.50; F111 3.25 3.03 11.90; F120 4.36 4.53 14.07; F127 1.85 1.30 13.33; N143 4.27 1.62 14.59; H144 4.31 1.20 15.52; H145 4.76 2.49 14.80; N146 0.90 3.01 15.13; H147 0.83 3.79 15.79; H148 0.81 2.22 15.78"}, {"state": "NH₃", "formula": "NH₃", "bonded_neighbours_Å": {"H1": "N2 1.01"}, "bader_charges_e": {"H1": 0.35, "N2": -1.05}}, {"state": "HF", "formula": "HF", "bonded_neighbours_Å": {"H1": "F2 0.92"}, "bader_charges_e": {"H1": 0.72, "F2": -0.72}}, {"state": "the surface without its Mg atom and 2 F", "formula": "Mg₄₇F₉₄", "other_starts_relaxed_by_dft_lie_higher_by_eV": [0.09, 0.3], "bonded_neighbours_Å": {"F109": "Mg31 1.88, Mg29 1.89", "F94": "Mg47 1.87, Mg22 1.88", "F116": "Mg46 1.85, Mg34 1.88", "F125": "Mg20 1.86, Mg46 1.88", "Mg47": "F94 1.87, F131 1.89, F112 1.94, F97 2.03, F121 2.07", "Mg36": "F130 1.87, F131 1.88, F117 1.92, F119 2.04, F118 2.06", "Mg22": "F94 1.88, F127 1.89, F96 1.94, F126 1.98, F95 2.09", "Mg20": "F125 1.86, F133 1.90, F124 1.94, F126 1.99, F93 2.02"}, "gap_eV": {"r²SCAN+rVV10": 6.23, "HSE06-D3(BJ)": 7.53}, "dipole_e_Å": 0.28, "positions_Å": "Mg20 -0.02 1.34 13.72; Mg22 0.05 4.73 13.71; Mg36 6.48 4.38 13.76; Mg47 3.29 5.99 13.79; F94 1.91 4.73 13.98; F109 3.29 3.06 11.81; F116 4.62 1.34 13.96; F125 1.82 1.34 13.99"}, {"state": "Mg(NH₂)₂", "formula": "MgN₂H₄", "bonded_neighbours_Å": {"Mg1": "N5 1.89, N2 1.89"}, "bader_charges_e": {"Mg1": 1.7, "N2": -1.54, "N5": -1.54}, "homo_lumo_gap_eV": {"r²SCAN+rVV10": 4.06, "HSE06-D3(BJ)": 4.59}, "positions_Å": "Mg1 9.01 8.04 8.04; N2 10.89 8.01 8.18; H3 11.53 7.40 7.68; H4 11.46 8.61 8.76; N5 7.13 8.06 7.89; H6 6.47 7.54 8.46; H7 6.58 8.61 7.24"}, {"state": "MgF₂", "formula": "MgF₂", "bonded_neighbours_Å": {"Mg1": "F3 1.74, F2 1.74"}, "bader_charges_e": {"Mg1": 1.78, "F3": -0.89}}, {"state": "the surface without its Mg atom and 2 F, with its other metal atoms free to change sites", "formula": "Mg₄₇F₉₄", "bonded_neighbours_Å": {"Mg22": "F95 1.91, F110 1.92, F120 1.97, F117 1.98, F127 1.99", "F110": "Mg22 1.92, Mg29 1.98, Mg31 1.99", "F117": "Mg46 1.95, Mg22 1.98, Mg34 2.05", "F95": "Mg22 1.91, Mg47 1.91", "F127": "Mg46 1.99, Mg22 1.99, Mg20 2.01", "F120": "Mg22 1.97, Mg47 1.97, Mg36 1.98", "Mg20": "F94 1.87, F133 1.90, F126 1.96, F93 2.01, F127 2.01", "Mg24": "F97 1.87, F128 1.90, F100 1.96, F99 2.01, F98 2.01"}, "gap_eV": {"r²SCAN+rVV10": 6.66, "HSE06-D3(BJ)": 7.96}, "dipole_e_Å": 0.46}]}, "run_times": ["r²SCAN+rVV10 relaxation in our DFT code, with the learned potential PET-MAD choosing the steps, 13 runs (141 to 148 atoms): 34 to 283 s each on 16 vCPUs (AMD EPYC, Intel Xeon).", "r²SCAN+rVV10 single point in our DFT code, with a search for lower electronic states, 13 runs (141 to 148 atoms): 56 to 218 s each on 16 vCPUs (AMD EPYC, AMD EPYC 9755, Intel Xeon 6975P-C).", "search for low forms with the learned potential PET-MAD and D3(BJ), 7 runs (141 to 148 atoms): 1,487 to 3,923 s each on 16 vCPUs (AMD EPYC, Intel Xeon).", "search for low forms with the learned potential PET-MAD and D3(BJ) (144 atoms): 3,133 s on 32 vCPUs (AMD EPYC).", "rev-vdW-DF2 single point in our DFT code, with a search for lower electronic states, 5 runs (141 to 148 atoms): 37 to 93 s each on 16 vCPUs (AMD EPYC, Intel Xeon 6975P-C).", "RPBE single point in our DFT code, with a search for lower electronic states, 5 runs (141 to 148 atoms): 31 to 166 s each on 16 vCPUs (AMD EPYC, Intel Xeon).", "HSE06-D3(BJ) single point in our DFT code, with a search for lower electronic states (144 atoms): 17 s on one H100.", "ωB97M-V single point in our DFT code, with a search for lower electronic states, 3 runs (141 to 144 atoms): 32 to 34 s each on one H200.", "HSE06-D3(BJ) single point in our DFT code, with a search for lower electronic states, 2 runs (146 to 148 atoms): 530 to 726 s each on 16 vCPUs (AMD EPYC 9755, Intel Xeon).", "ωB97M-V single point in our DFT code, with a search for lower electronic states, 2 runs (146 to 148 atoms): 1,418 to 1,424 s each on 16 vCPUs (AMD EPYC, Intel Xeon 6975P-C).", "search for a molecule's low forms with the learned potential OrbMol-v2, 4 runs (2 to 7 atoms): 16 to 24 s each on 8 vCPUs (AMD EPYC, Intel Xeon).", "r²SCAN+rVV10 relaxation of a molecule in our DFT code, with the learned potential OrbMol-v2 choosing the steps, 4 runs (2 to 7 atoms): 12 to 44 s each on 16 vCPUs (AMD EPYC, Intel Xeon).", "r²SCAN+rVV10 single point of a molecule in our DFT code, with a search for lower electronic states, 4 runs (2 to 7 atoms): 31 to 81 s each on 8 vCPUs (AMD EPYC, Intel Xeon).", "rev-vdW-DF2 single point of a molecule in our DFT code, with a search for lower electronic states, 4 runs (2 to 7 atoms): 17 to 50 s each on 8 vCPUs (AMD EPYC, Intel Xeon).", "RPBE single point of a molecule in our DFT code, with a search for lower electronic states, 4 runs (2 to 7 atoms): 9 to 29 s each on 8 vCPUs (AMD EPYC, Intel Xeon).", "HSE06-D3(BJ) single point of a molecule in our DFT code, with a search for lower electronic states, 4 runs (2 to 7 atoms): 19 to 188 s each on 8 vCPUs (AMD EPYC, Intel Xeon).", "ωB97M-V single point of a molecule in our DFT code, with a search for lower electronic states, 3 runs (2 to 4 atoms): 62 to 191 s each on 8 vCPUs (AMD EPYC, Intel Xeon).", "HSE06-D3(BJ) single point in our DFT code, with a search for lower electronic states, 2 runs (141 atoms): 14 to 17 s each on one H200.", "a run of our DFT code that needed more memory (7 atoms): 72 s on 8 vCPUs (AMD EPYC).", "ωB97M-V single point of a molecule in our DFT code, with a search for lower electronic states (7 atoms): 17 s on one H100.", "r²SCAN+rVV10 single point of the bulk crystal in our DFT code, with a search for lower electronic states (6 atoms): 4 s on 16 vCPUs (AMD EPYC).", "rev-vdW-DF2 single point of the bulk crystal in our DFT code, with a search for lower electronic states (6 atoms): 4 s on 16 vCPUs (AMD EPYC).", "RPBE single point of the bulk crystal in our DFT code, with a search for lower electronic states (6 atoms): 3 s on 16 vCPUs (AMD EPYC).", "HSE06-D3(BJ) single point of the bulk crystal in our DFT code, with a search for lower electronic states (6 atoms): 53 s on 16 vCPUs (AMD EPYC).", "ωB97M-V single point of the bulk crystal in our DFT code, with a search for lower electronic states (6 atoms): 18 s on one H200."]}